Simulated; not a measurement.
{"formula": "Ba4Sn3MoO12", "space_group": "I4/mmm", "property": "effective masses", "method": {"name": "r²SCAN+U without spin–orbit coupling or phonons, as the bare bands' conductivity masses, averaged over each edge's carriers at 300 K", "program": "The DFT code and BoltzTraP2 26.3.1"}, "notes": ["A carrier's mass is the harmonic mean over directions.", "The distance to the next band is the least at one k-point, among the states within 0.1 eV of the edge.", "The masses are averaged over magnetic domains.", "Spin–orbit coupling on its heavy atoms can change the masses markedly.", "The moments are held in their order, which a real crystal may have lost at 300 K. Another order, even of nearly the same energy, can halve or double a heavy mass.", "The calculated cell is nearly 8 copies of a smaller one. That folds the bands, so the next band can be the same one, brought from another wavevector.", "These masses can depend strongly on the U, and with the same U two codes differed by a quarter in one of our tests. Real carriers in such a crystal may hop as small polarons, which are left out.", "The remaining notes are on the crystal's structure and ground state.", "The gap in r²SCAN+U may be too narrow, but a U on Mo or W can also open a gap in a crystal that is really a metal.", "r²SCAN+U can choose the wrong magnetic order, or give one to a crystal that really has none.", "With a U, an order of the d orbitals can distort a crystal far more than it really does."], "caution": "Some of these results are doubtful; see the notes after them.", "values": {"electron_mass_mₑ": 10, "electron_masses_by_direction_mₑ": {"in the ab plane": 8.1, "along c": 23}, "electron_density_of_states_mass_mₑ": 5.8, "effective_density_of_conduction_states_at_300_K_per_cm3": 3.5e+20, "distance_to_the_next_conduction_band_of_its_spin_eV": 0.14, "hole_mass_mₑ": 6.8, "hole_masses_by_direction_mₑ": {"in the ab plane": 12, "along c": 3.7}, "hole_density_of_states_mass_mₑ": 8.0, "effective_density_of_valence_states_at_300_K_per_cm3": 5.7e+20, "distance_to_the_next_valence_band_of_its_spin_eV": 0.0}, "structure": {"cell": {"a": 8.218, "c": 8.305}, "sites": [["Ba", "8f", 0.25, 0.25, 0.25], ["Sn", "2a", 0, 0, 0], ["Sn", "4c", 0, 0.5, 0], ["Mo", "2b", 0, 0, 0.5], ["O", "4d", 0, 0.5, 0.25], ["O", "4e", 0, 0, 0.2458], ["O", "8i", 0.2518, 0, 0], ["O", "8j", 0.2535, 0.5, 0]], "relaxed_in": "r²SCAN+U (U = 2.7 eV on Mo)", "starting_structure": "a calculated one from the Alexandria database"}, "ground_state": {"method": "r²SCAN+U", "program": "dft", "energy_above_hull_meV_per_atom": 12, "magnetic_order": "antiferromagnetic", "kind_of_order_is_decided_in_this_method": false}, "notes_on_the_results": {"notes": ["The remaining notes are on the crystal's structure and ground state.", "The crystal's relaxation began in space group Im-3m with 20 atoms in the primitive cell, and didn't keep that symmetry.", "The magnetic order is undecided, since the lowest states are too close to rank with confidence. The spins lie 7.1 Å or more apart and hardly couple, so they would be paramagnetic at all but the lowest temperatures.", "The gap depends on the order: in r²SCAN+U and on the same k-points, another state, with a net moment of 2.0 μB per formula unit, has a gap that is 0.11 eV narrower."], "on_the_method": {"known_error": "We have no test on magnets or on bands as narrow as its electrons' and holes', whose masses depend strongly on the functional and the U, and whose real carriers often hop as small polarons."}}, "run_times": {"this_property": ["r²SCAN+U single point with band energies, 5 runs (40 atoms, 96 k-points, spin-polarised): from 38 s (bands at 24 k-points) to 4.0 min (bands at 320 k-points) on 16 vCPUs (AMD EPYC), summing to 10 min.", "BoltzTraP2, band interpolation and Boltzmann transport (40 atoms, 8 bands, 158 irreducible k-points): 2 s on 4 vCPUs (AMD EPYC).", "Together these used 2.7 vCPU-hours."]}}